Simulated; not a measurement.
{"formula": "Ce3Ru4Al12", "space_group": "P6_3/mmc", "property": "vacancy", "of": {"defect": "Al vacancy", "site": ["Al", "2b", 0, 0, 0.25], "charge": 0}, "method": {"name": "r²SCAN supercell, relaxed in a fixed cell", "program": "dft", "known_error": "In 25 pure metals the vacancy's energy was 0.3 eV from the measured one on average and up to 1.1 eV off; no alloy or metallic compound was checked, and of magnetic compounds only two oxides, whose O vacancies were 0.3 and 0.9 eV too high."}, "notes": ["It is in an antiferromagnetic supercell of 76 atoms that repeats every 8.9 Å.", "Without a U, a semilocal functional misjudges the 4f shell of Ce. So a vacancy that changes the number of 4f electrons may be 1 eV or more off, and in an oxide one that adds to them is probably too cheap.", "In the compound the chemical potential of Al is at most its element's, and wherever it is lower, the vacancy costs less by as much.", "An element's sites are numbered in the order in which the structure lists them.", "The remaining notes are on the crystal's structure and ground state.", "r²SCAN leaves the 4f electron of trivalent Ce at the Fermi level, which can make an insulator a metal. A partly filled 4f shell has several states in r²SCAN, and a calculation can end in one that is up to 0.1 eV per atom above the lowest.", "r²SCAN can give a metal moments that are too large, or that the real one lacks, and can choose the wrong order."], "values": {"formation_energy_with_its_atom_put_in_its_element_eV": 2.08, "the_same_with_no_atom_moved_eV": 2.41, "element_as": "fcc Al (space group Fm-3m)", "change_of_net_moment_muB": 0.2}, "structure": {"cell": {"a": 8.858, "c": 9.534}, "sites": [["Ce", "6h", 0.1935, 0.387, 0.25], ["Ru", "2a", 0, 0, 0], ["Ru", "6g", 0.5, 0, 0], ["Al", "2b", 0, 0, 0.25], ["Al", "4f", "1/3", "2/3", 0.0028], ["Al", "6h", 0.5618, 0.1236, 0.25], ["Al", "12k", 0.162, 0.324, 0.5777]], "relaxed_in": "r²SCAN", "starting_structure": "a measured one from the Crystallography Open Database"}, "ground_state": {"method": "r²SCAN", "program": "dft", "energy_above_hull_meV_per_atom": 0, "magnetic_order": "antiferromagnetic"}, "notes_on_the_results": {"notes": ["Of the sites that DFT relaxed, the cheapest is Al1.", "Relaxing moves the nearest atoms: 2 Ru by 0.01 Å outwards.", "A learned potential (PET-OMat) gave DFT its first guesses, and found no other low minimum by pushing the atoms around this vacancy. Also relaxed: Al2, 0.59 eV higher (its largest move is Al's 0.07 Å); Al3, 0.73 eV higher (its largest move is Ce's 0.21 Å); Al4, 0.95 eV higher (its largest move is Ce's 0.18 Å). That comparison is only on the relaxation's coarser k-points."]}, "run_times": {"this_property": ["The learned potential PET-OMat, relaxations of a supercell with a vacancy (75 atoms, 4 defect positions): 50 s on 16 vCPUs (AMD EPYC).", "r²SCAN relaxation in a fixed cell, 5 runs (18 k-points, spin-polarised): from 1.8 min (75 atoms, 5 steps) to 4.2 min (76 atoms, 5 steps) on 16 vCPUs (Intel Xeon), summing to 17 min.", "r²SCAN single point, 7 runs (spin-polarised): from 43 s (38 atoms, 36 k-points) to 4.7 min (75 atoms, 147 k-points) on 16 vCPUs (Intel Xeon), summing to 16 min.", "Together these used 9.2 vCPU-hours.", "Its runs, timed or not, include those on the perfect crystal, but not any shared ones behind its element's energy."]}}